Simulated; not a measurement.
{"formula": "SrHfAs2", "space_group": "R3m", "property": "Bader charges", "method": {"name": "r²SCAN+rVV10, with Bader's analysis of the density", "program": "our DFT code", "known_error": "In our tests on over 100 crystals, our DFT code's and VASP's mean charges of an element differed by 0.01 e in the median, and by about 0.3 e at most, in perchlorates, where our DFT code's match a calculation with all the electrons."}, "notes": ["Sites are numbered by element in the order of the structure's list, and are given only where an element's atoms differ by 0.05 e or more.", "A Bader charge is not an oxidation state: in a salt it's usually smaller, and in an alloy it also counts how the atoms share the space.", "Our own script averages the atoms' charges, and gives any maximum of the density on a bond between two like atoms of a non-metal or metalloid to those atoms.", "Electrons between the atoms, as in an electride, count as an atom's unless the density has a maximum there.", "The values leave out spin–orbit coupling."], "values": {"mean_charges_e": {"Sr": 1.38, "Hf": 1.88, "As": -1.63}, "charges_of_unlike_sites_e": {"As1": -1.66, "As2": -1.6}, "mean_basin_volumes_Å3": {"Sr": 19.7, "Hf": 14.5, "As": 32.2}}, "structure": {"cell": {"a": 3.972, "c": 21.625}, "sites": [["Sr", "3a", 0, 0, 0], ["Hf", "3a", 0, 0, 0.1707], ["As", "3a", 0, 0, 0.5723], ["As", "3a", 0, 0, 0.7665]], "relaxed_in": "r²SCAN+rVV10", "starting_structure": "a calculated one from the Alexandria database"}, "ground_state": {"method": "r²SCAN+rVV10", "program": "our DFT code", "energy_above_hull_meV_per_atom": 75, "magnetic_order": "none"}, "notes_on_the_results": {"notes": ["The remaining notes are on the crystal's structure and ground state.", "The crystal lies 75 meV per atom above another structure of this formula, one from Alexandria in space group R-3m."]}, "run_times": {"this_property": ["Our DFT code, r²SCAN+rVV10 single point with Bader charges (4 atoms, 2,704 k-points): 45 s on 4 vCPUs (Intel Xeon)."]}}